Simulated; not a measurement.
{"formula": "CaMg5Rh6", "space_group": "Immm", "property": "Bader charges", "method": {"name": "r²SCAN, with Bader's analysis of the density", "program": "our DFT code", "known_error": "In our tests on over 100 crystals, our DFT code's and VASP's mean charges of an element differed by 0.01 e in the median, and by about 0.3 e at most, in perchlorates, where our DFT code's match a calculation with all the electrons."}, "notes": ["A Bader charge is not an oxidation state: in a salt it's usually smaller, and in an alloy it also counts how the atoms share the space.", "Our own script averages the atoms' charges, and gives any maximum of the density on a bond between two like atoms of a non-metal or metalloid to those atoms.", "Electrons between the atoms, as in an electride, count as an atom's unless the density has a maximum there."], "values": {"mean_charges_e": {"Ca": 1.21, "Mg": 1.58, "Rh": -1.52}, "mean_basin_volumes_Å3": {"Ca": 11.1, "Mg": 5.3, "Rh": 24.7}}, "structure": {"cell": {"a": 4.437, "b": 6.303, "c": 13.312}, "sites": [["Ca", "2a", 0, 0, 0], ["Mg", "2d", 0.5, 0, 0.5], ["Mg", "4i", 0, 0, 0.3309], ["Mg", "4j", 0.5, 0, 0.166], ["Rh", "4h", 0, 0.233, 0.5], ["Rh", "8l", 0, 0.2589, 0.1713]], "relaxed_in": "r²SCAN", "starting_structure": "a calculated one from the Alexandria database"}, "ground_state": {"method": "r²SCAN", "program": "our DFT code", "energy_above_hull_meV_per_atom": 56, "magnetic_order": "none"}, "run_times": {"this_property": ["Our DFT code, r²SCAN single point with Bader charges (12 atoms, 480 k-points): 27 s on 4 vCPUs (AMD EPYC)."]}}